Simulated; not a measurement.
{"formula": "Ba3GaO5", "space_group": "I4/mcm", "property": "surface energy and work function", "of": {"face": "(1 1 0)", "terminations": ["Ba, with Ba2O2 at 0.77 Å beneath it as cut", "2 O, with Ba2Ga2O4 at 1.43 Å beneath it as cut"]}, "method": {"name": "r²SCAN on a slab", "program": "dft", "known_error": "In our r²SCAN tests on four faces of Fe and Ni, work functions were 0.25 to 1.0 eV too low, and Fe's mean surface energy matched measurement; other magnets' are untested."}, "notes": ["The slab was started in the crystal's magnetic order, and no other was tried at the face.", "The surface stress is rough: in our test on one face of a metal, it went from 0.8 to 1.9 N/m with the mesh and the thickness.", "The moments are sizes, for each element's outermost atoms, however deep those lie. Each is within a sphere whose radius is about 0.4 of its atom's shortest bond, so a change in that bond at the face changes the value by that alone.", "The cut breaks 26.4 Ba–O (2.61 to 3.03 Å) bonds per nm², for the two new faces together.", "The slab's two sides differ, so its energy and stress are their means, and any pair of numbers is in the order of the terminations.", "The slab is bare and stoichiometric. A learned potential (PET-OMat) chose its cut and starting positions, from which r²SCAN relaxed it, with its middle held. A reconstruction may have been missed, and no other thickness was tried.", "The remaining notes are on the crystal's structure and ground state.", "Without a U, r²SCAN can turn an insulating oxide or halide with moments into a metal.", "r²SCAN can give a metal moments that are too large, or that the real one lacks, and can choose the wrong order."], "values": {"mean_surface_energy_J_per_m2": 0.76, "work_function_eV": [1.95, 5.6], "mean_tensile_surface_stress_averaged_over_directions_N_per_m": -0.1, "outer_atoms_move_out_from_slab_middle_A": [{"Ba": -0.12}, {"O": -0.27}], "moment_within_spheres_of_topmost_atoms_μB": [{"O": 0.0}, {"O": 0.59}], "their_moment_within_spheres_in_the_crystal_μB": [{"O": 0.5}, {"O": 0.11}]}, "structure": {"cell": {"a": 7.233, "c": 11.838}, "sites": [["Ba", "4a", 0, 0, 0.25], ["Ba", "8h", 0.1745, 0.6745, 0], ["Ga", "4b", 0, 0.5, 0.25], ["O", "4c", 0, 0, 0], ["O", "16l", 0.1401, 0.6401, 0.3489]], "relaxed_in": "r²SCAN", "starting_structure": "a calculated one from the Alexandria database", "slab": {"atoms": 36, "thickness_A": 10.2, "surface_cell": {"a": 7.82, "b": 7.82, "gamma": 98.3}}}, "ground_state": {"method": "r²SCAN", "program": "dft", "energy_above_hull_meV_per_atom": 57, "magnetic_order": "ferromagnetic"}, "notes_on_the_results": {"notes": ["Another cut of this face gives 0.68 J/m², as the mean of its two sides."]}, "run_times": {"this_property": ["The learned potential PET-OMat, first guess at the structure, which DFT may not use (18 atoms): 8 s on 4 vCPUs (Intel Xeon).", "The learned potential PET-OMat, screening and relaxations of candidate slabs, 3 runs (at most 96 atoms): from 99 s (1 face) to 6.8 min (12 faces) on 16 vCPUs (Intel Xeon), summing to 11 min.", "r²SCAN relaxation in a fixed cell, 4 runs (spin-polarised, cell with vacuum): from 79 s (36 atoms, 25 k-points, 6 steps) to 6.7 min (90 atoms, 12 k-points, 8 steps) on 16 vCPUs (AMD EPYC), summing to 18 min.", "r²SCAN relaxation in a fixed cell (72 atoms, 15 k-points, spin-polarised, cell with vacuum, 16 steps): 22 s on one H100 GPU.", "r²SCAN single point, 9 runs (spin-polarised): from 88 s (36 atoms, 49 k-points, cell with vacuum) to 10 min (72 atoms, 32 k-points, cell with vacuum) on 16 vCPUs (AMD EPYC), summing to 53 min.", "r²SCAN single point with band energies, 2 runs (72 atoms, bands at 17 k-points, spin-polarised, cell with vacuum): 10 min (35 k-points) and 11 min (32 k-points) on 16 vCPUs (AMD EPYC).", "Together these used 27 vCPU-hours and 22 s of an H100.", "These runs were for 5 cuts of its faces together."]}}